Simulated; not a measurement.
{"formula": "CsMn2P6O18", "space_group": "P-1", "property": "orbital make-up of the electronic states", "method": {"name": "r²SCAN+U (U = 1.7 eV on Mn), with Löwdin's projections of the states", "program": "our DFT code", "known_error": "In our tests on eleven compounds of Cr to Ni, VASP's U, which acts on other orbitals than our DFT code's, gave the d states 1 to 9 points more of the valence edge, in one made the lowest empty state another band's, and moved the d states' centre up by up to 0.4 eV and the anion's p down by up to 0.6 in the five where those were compared, while another choice of orbitals often changes a share by 10 to 60% of itself."}, "notes": ["Our DFT code projects the states on free atoms' orbitals, made orthogonal by Löwdin's method, and our own script averages over energy, so counts and shares are approximate.", "A shell's centre is the mean energy of the middle 80% of its filled states, over all its element's atoms, and its marks are the means around their 10% and 90% points. Its count includes its share of the bonds, so a formally empty shell has one too.", "Energies are from the valence-band top, and states are counted down to −12 eV, or −17 for Cs 5p. A shell may have gaps between its marks, so its centre is a mean and needn't be a level. Weight in a distant band can pull a mark far out, and the centre too.", "The U lowers the filled states of the shell that it acts on and raises the empty ones, so these figures depend on its size.", "The shares of the highest filled and the lowest empty state are means over any states that are degenerate with them. Those within 0.3 eV can differ, since a flatter band nearby can outweigh that state.", "The rest of the states lies in shells that aren't named, such as most elements' outer s, or in no orbital, as between the atoms. Most metals' empty p shells aren't projected on, so their neighbours' counts and shares take in part of that weight.", "The empty d shell of Cs isn't projected on, so the other atoms' shares take in part of that weight.", "These states are calculated without spin–orbit coupling, which would split Cs 5p.", "The remaining notes are on the crystal's structure and ground state.", "In our tests on oxides of divalent Mn or Ni, the gap in r²SCAN with a U was mostly too narrow, by up to 1.8 eV.", "r²SCAN+U can choose the wrong magnetic order, or give one to a crystal that really has none."], "caution": "Some of these results are doubtful; see the notes after them.", "structure": {"cell": {"a": 5.22, "b": 8.868, "c": 9.16, "alpha": 89.13, "beta": 74.66, "gamma": 74.64}, "sites": [["Cs", "1a", 0, 0, 0], ["Mn", "1e", 0.5, 0.5, 0], ["Mn", "1f", 0.5, 0, 0.5], ["P", "2i", 0.0497, 0.5439, 0.793], ["P", "2i", 0.0941, 0.7614, 0.542], ["P", "2i", 0.4944, 0.2558, 0.7531], ["O", "2i", 0.1447, 0.6033, 0.6307], ["O", "2i", 0.1576, 0.6102, 0.9051], ["O", "2i", 0.1877, 0.2004, 0.4782], ["O", "2i", 0.1901, 0.8815, 0.6079], ["O", "2i", 0.1915, 0.361, 0.7597], ["O", "2i", 0.257, 0.4353, 0.1701], ["O", "2i", 0.3144, 0.6828, 0.3847], ["O", "2i", 0.4362, 0.7047, 0.1045], ["O", "2i", 0.4999, 0.0902, 0.7274]], "relaxed_in": "r²SCAN+U (U = 1.7 eV on Mn)", "starting_structure": "a calculated one from the Materials Project"}, "values": {"filled_shells": {"Cs 5p": {"electrons_per_atom": 6.0, "centre_eV": -7.49, "lower_mark_eV": -7.7, "upper_mark_eV": -7.0}, "Mn 3d": {"electrons_per_atom": 5.0, "centre_eV": -3.19, "lower_mark_eV": -6.6, "upper_mark_eV": -0.6}, "P 3p": {"electrons_per_atom": 1.0, "centre_eV": -6.87, "lower_mark_eV": -10.2, "upper_mark_eV": -3.4}, "O 2p": {"electrons_per_atom": 4.8, "centre_eV": -4.57, "lower_mark_eV": -8.0, "upper_mark_eV": -2.3}}, "shares_within_0.3_eV_of_the_valence_band_top_percent": {"Mn 3d": 62, "O 2p": 30, "P 3p": 2, "the rest": 6}, "shares_within_0.3_eV_of_the_conduction_band_bottom_percent": {"Mn 3d": 57, "O 2p": 33, "P 3p": 2, "the rest": 8}, "shares_of_the_highest_filled_state_percent": {"Mn 3d": 62, "O 2p": 30, "P 3p": 2, "the rest": 6}, "shares_of_the_lowest_empty_state_percent": {"Mn 3d": 57, "O 2p": 32, "P 3p": 2, "the rest": 8}}, "ground_state": {"method": "r²SCAN+U", "program": "our DFT code", "energy_above_hull_meV_per_atom": 1, "magnetic_order": "antiferromagnetic"}, "notes_on_the_results": {"notes": ["What a shell has below the lowest energy that is counted, as in the 2s bands of N, O and F, is left out, so its count can be short. That limit may run through a band here, so the marks and centres of P 3p may depend on it.", "The highest energy at which Cs 5p holds most of the states is −7.39 eV, with no empty range between that and the next filled states.", "The remaining notes are on the crystal's structure and ground state.", "The crystal's relaxation began in space group P1 with 27 atoms in the primitive cell, and ended within 0.03 Å of the higher symmetry of space group P-1.", "The electrons with a U may settle in several states, and this is the lowest that a search found in this cell."]}, "run_times": {"this_property": ["Our DFT code, r²SCAN+U single point with density of states (54 atoms, 48 k-points, 294-point k-mesh for the density of states, spin-polarised): 7.9 min on 16 vCPUs (AMD EPYC)."]}}